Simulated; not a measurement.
{"formula": "HgBeTe2", "space_group": "I-42d", "property": "orbital make-up of the electronic states", "method": {"name": "r²SCAN+rVV10, with Löwdin's projections of the states", "program": "our DFT code", "known_error": "In our tests on 61 crystals, our DFT code and VASP agreed within 0.05 eV on a centre and 1 point on a share nine times in ten, but another choice of orbitals often changes a share by 10 to 60% of itself, and typically moves a centre by 0.1 eV, or by 0.3 for an early metal's d and 0.7 for a metal's p."}, "notes": ["Our DFT code projects the states on free atoms' orbitals, made orthogonal by Löwdin's method, and our own script averages over energy, so counts and shares are approximate.", "A shell's centre is the mean energy of the middle 80% of its filled states, over all its element's atoms, and its marks are the means around their 10% and 90% points. Its count includes its share of the bonds, so a formally empty shell has one too.", "Energies are from the valence-band top, and states are counted down to −17 eV. A shell may have gaps between its marks, so its centre is a mean and needn't be a level. Weight in a distant band can pull a mark far out, and the centre too.", "The shares of the highest filled and the lowest empty state are means over any states that are degenerate with them. Those within 0.3 eV can differ, since a flatter band nearby can outweigh that state.", "These states are calculated without spin–orbit coupling, which would split Hg 5d and Te 5p.", "The remaining notes are on the crystal's structure and ground state.", "The gap in r²SCAN+rVV10 is typically 20 to 30% too narrow, by our tests.", "With spin–orbit coupling a gap in r²SCAN+rVV10 is usually too narrow, so it needn't be nearer the real one than the gap without."], "caution": "Some of these results are doubtful; see the notes after them.", "values": {"filled_shells": {"Hg 5d": {"electrons_per_atom": 10.0, "centre_eV": -6.95, "lower_mark_eV": -7.2, "upper_mark_eV": -6.2}, "Te 5s": {"electrons_per_atom": 1.6, "centre_eV": -11.34, "lower_mark_eV": -12.0, "upper_mark_eV": -7.7}, "Te 5p": {"electrons_per_atom": 4.5, "centre_eV": -2.61, "lower_mark_eV": -5.6, "upper_mark_eV": -0.7}}, "shares_within_0.3_eV_of_the_valence_band_top_percent": {"Te 5p": 88, "Hg 5d": 5, "the rest": 7}, "shares_within_0.3_eV_of_the_conduction_band_bottom_percent": {"Te 5p": 33, "Te 5s": 8, "the rest": 59}, "shares_of_the_highest_filled_state_percent": {"Te 5p": 90, "Hg 5d": 5, "the rest": 5}, "shares_of_the_lowest_empty_state_percent": {"Te 5p": 41, "the rest": 58}}, "structure": {"cell": {"a": 6.126, "c": 11.809}, "sites": [["Hg", "4a", 0, 0, 0], ["Be", "4b", 0, 0, 0.5], ["Te", "8d", 0.302, 0.25, 0.125]], "relaxed_in": "r²SCAN+rVV10", "starting_structure": "a calculated one from the Alexandria database"}, "ground_state": {"method": "r²SCAN+rVV10", "program": "our DFT code", "energy_above_hull_meV_per_atom": 13, "magnetic_order": "none"}, "notes_on_the_results": {"notes": ["The rest of the states lies in shells that aren't named, such as most elements' outer s, or in no orbital, as between the atoms. At the conduction-band bottom it is so large that the named shells are a poor description. Most metals' empty p shells aren't projected on, so their neighbours' counts and shares take in part of that weight."]}, "run_times": {"this_property": ["Our DFT code, r²SCAN+rVV10 single point with density of states (8 atoms, 5×5×5 k-mesh, 10×10×10 k-mesh for the density of states): 34 s on 16 vCPUs (Intel Xeon)."]}}